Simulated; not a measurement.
{"material": "amorphous SiO₂/largely crystalline HfO₂ with an oxide layer of 75% Tc and 25% B", "family": "dipole layers between amorphous silica and largely crystalline hafnia", "design": {"dopant": "B", "codopant": "Tc", "share": 75}, "added_cations_1e14_per_cm2": {"B": 1.81, "Tc": 5.44}, "method": "Learned potentials made this structure. NEP89 quenched the two films, and PET-MAD relaxed them, and then, with every mass set to 25 u, melted the middle of the stack at 5000 K, held it at 3200 K for 4.5 ps, cooled it to 1400 K in 9 ps and then to 100 K, and relaxed it. r²SCAN at 500 eV (PAW, Γ point, dipole correction) then relaxed it for up to 12 steps, towards 0.12 eV/Å. Atoms tagged 0 stayed where the potentials put them, and those tagged 2 moved as one body. The undoped stacks' and crystalline oxides' values were calculated beforehand in the DFT code, with the same PAW files. A threshold shift is the vacuum step of a blank, which is the same stack with a layer of HfO₂, less this stack's. In trials with Tc alone, no chain of bonds joined the silica to the hafnia in 8 of 11 cells. The shift of such a cell is that of two separate faces with the oxide between them, and not of a bonded gate stack.", "check_against_measurements": "This method missed its check: for six elements, differences between mean shifts were 0.32 V off, where 0.25 was allowed and predicting no change gives 0.44. That supports a large change's direction, and not its size. The other quantities are unchecked. No measured shift was compared for B. No measured shift was compared for Tc.", "limits": "There is no silicon channel, gate metal or fixed charge, and the layer was put at the interface by hand. The potentials have no explicit long-range electrostatics. PET-MAD's energies favour large dipoles more than r²SCAN's do, so it probably exaggerates differences between layers. The slab's free faces can set its gap. The melt's height is fixed by an assumed volume for each oxide, which the added thickness mostly repeats.", "note": "This is one small glass. Its step scatters from glass to glass by 0.6 to 1.2 V, depending on the layer, so only the mean of many is a prediction. A state's shares are as the DFT code divides it among the atoms, and another division would give other shares.", "zero_of_the_shifts": "The blank only adds HfO₂ to HfO₂, which should shift nothing, yet its vacuum step lies 0.26 ± 0.05 V from that of the stack with no layer, for an unknown cause. So the zero of these shifts is unsure by about that much, and those from the blank were mostly more negative than the measured ones.", "r2SCAN": {"vacuum_step_hafnia_less_silica_eV": -0.942, "slab_gap_eV": 0.577, "highest_filled_state_shares": {"O": 0.95, "Si": 0.0, "Hf": 0.05, "Tc": 0.0, "B": 0.0}, "lowest_empty_state_shares": {"O": 0.44, "Si": 0.0, "Hf": 0.04, "Tc": 0.52, "B": 0.0}, "threshold_shift_V": -0.602, "largest_force_left_eV_per_angstrom": 0.971, "dopants": {"B": {"effective_coordination_number": 2.99, "oxygen_bond_angstrom": 1.374, "share_of_its_oxygens_on_Si": 0.67, "share_of_its_oxygens_on_Hf": 0.33}, "Tc": {"effective_coordination_number": 4.1, "oxygen_bond_angstrom": 1.739, "share_of_its_oxygens_on_Si": 0.04, "share_of_its_oxygens_on_Hf": 0.56}}, "Si_O_Si_bridges": 45, "oxygens_on_one_Si": 6, "O_O_bonds": 0}, "structure_from_the_learned_potentials": {"cell_angstrom": [10.5, 10.5, 32.0], "elements": "O Si Si Si O O O Si O O O O O O O Si O O Si Si O O Si O O Si O O Si O Si O Si O Si O O O Si O O O O O Si Si O O O Si O O O O Si O O Si O O O O O Si O Si O Si Si Si O O O O O Hf O Hf O O Hf Hf Hf Hf Hf O O O Hf O O O O Hf O Hf O O O O O O O O O O O O O Hf O Hf Hf O Hf Hf O O O O Hf Hf O O O Hf O O Hf O Hf Hf Hf O O O Hf O O O O Hf O O O Tc O O O O Tc O O O O O O Tc Tc O O O O O Tc O B O B O O Tc O O O O", "tags": "11101010011010101100010010001110100001111110111101101010100001010011101011112111111121212122222122121222122212212221111121112221112222112212212111111111111111111111111111111111", "positions_angstrom": [[5.061, 1.303, 17.213], [6.02, 9.292, 10.548], [2.199, 5.935, 11.506], [6.634, 8.382, 7.722], [4.836, 0.689, 13.397], [3.826, 2.789, 9.037], [7.165, 8.88, 11.601], [9.465, 2.589, 8.49], [0.504, 2.255, 8.026], [10.104, 9.135, 15.046], [1.374, 6.89, 10.477], [0.215, 10.23, 7.984], [4.783, 8.244, 10.64], [9.564, 5.928, 6.303], [5.421, 0.271, 10.862], [0.152, 10.073, 6.348], [0.208, 2.939, 12.008], [7.521, 3.735, 11.345], [8.408, 1.641, 6.054], [4.251, 2.934, 7.498], [5.741, 6.997, 7.724], [3.187, 9.821, 11.919], [5.97, 5.375, 7.645], [7.142, 5.053, 6.582], [6.914, 6.316, 11.039], [5.689, 0.572, 6.316], [8.088, 7.968, 7.179], [10.138, 7.206, 8.613], [10.241, 1.629, 11.153], [1.232, 5.324, 12.65], [6.498, 4.803, 10.673], [8.391, 1.663, 7.688], [3.775, 3.402, 10.562], [6.766, 9.087, 9.165], [2.854, 0.858, 6.361], [1.548, 0.157, 5.689], [4.211, 0.313, 5.646], [0.966, 0.937, 10.251], [10.299, 6.7, 10.15], [2.783, 0.418, 15.538], [5.068, 4.198, 11.123], [7.239, 10.217, 13.735], [2.68, 4.602, 10.678], [4.683, 4.481, 7.198], [7.863, 7.448, 11.728], [3.971, 8.367, 12.047], [8.937, 3.194, 17.813], [9.238, 2.192, 10.017], [3.076, 2.492, 6.436], [5.66, 9.902, 14.012], [9.959, 5.18, 10.737], [6.43, 4.784, 9.081], [9.302, 7.623, 11.022], [9.149, 4.119, 8.094], [8.007, 5.53, 13.946], [2.651, 0.53, 7.971], [3.224, 6.952, 12.237], [9.586, 7.378, 7.08], [9.504, 0.503, 5.655], [8.792, 3.213, 5.655], [6.974, 1.133, 5.465], [3.539, 2.07, 11.49], [6.045, 9.573, 6.81], [4.186, 0.644, 11.904], [5.433, 1.809, 7.352], [8.686, 4.574, 6.6], [9.407, 0.66, 12.175], [8.348, 0.873, 13.437], [10.395, 4.523, 12.2], [1.196, 0.878, 8.605], [7.509, 2.224, 13.166], [10.424, 8.464, 6.183], [7.66, 0.159, 21.41], [4.558, 8.145, 18.296], [5.957, 5.181, 22.106], [2.108, 5.277, 20.068], [10.267, 1.284, 24.72], [4.956, 2.281, 19.173], [4.645, 7.618, 22.903], [5.009, 10.152, 21.732], [7.572, 6.345, 21.302], [10.172, 3.653, 22.39], [0.017, 7.468, 21.676], [3.149, 2.158, 22.169], [6.767, 5.063, 26.108], [3.005, 9.085, 20.275], [5.018, 9.015, 26.473], [6.504, 8.139, 21.289], [5.019, 7.647, 25.003], [1.352, 7.212, 19.912], [3.263, 3.812, 24.523], [6.767, 6.53, 24.714], [10.27, 3.812, 24.526], [10.267, 5.061, 26.111], [3.265, 1.283, 24.717], [5.041, 5.989, 18.495], [5.014, 3.766, 26.473], [1.52, 9.011, 26.474], [8.789, 7.253, 22.699], [10.266, 6.531, 24.718], [8.419, 4.562, 21.591], [1.519, 3.765, 26.485], [1.516, 0.954, 26.535], [8.517, 0.958, 26.534], [9.58, 5.91, 17.612], [8.513, 6.209, 26.532], [6.774, 3.81, 24.525], [5.018, 0.956, 26.527], [3.849, 2.905, 15.037], [5.018, 2.397, 25.002], [6.774, 9.06, 24.52], [8.472, 7.553, 18.36], [1.516, 7.646, 25.0], [1.516, 6.208, 26.532], [8.518, 7.648, 25.0], [4.119, 5.735, 22.44], [8.546, 2.471, 22.92], [3.854, 6.398, 20.587], [1.734, 7.744, 22.761], [5.676, 5.778, 16.639], [10.267, 10.308, 26.106], [3.229, 9.109, 22.388], [2.396, 0.329, 22.346], [9.115, 0.563, 19.162], [3.269, 6.532, 24.718], [6.769, 10.312, 26.104], [10.269, 9.061, 24.519], [10.372, 2.171, 20.944], [6.83, 3.273, 22.232], [10.372, 9.545, 21.174], [1.516, 2.399, 25.009], [8.519, 2.401, 25.007], [3.266, 10.308, 26.104], [8.522, 3.766, 26.484], [3.449, 1.895, 20.264], [9.156, 7.091, 20.181], [3.266, 5.06, 26.109], [6.771, 1.282, 24.715], [4.438, 4.164, 18.831], [5.019, 6.208, 26.535], [8.52, 9.015, 26.476], [6.101, 9.712, 17.402], [3.266, 9.06, 24.518], [2.88, 6.273, 18.267], [0.389, 3.969, 16.074], [10.405, 0.554, 20.222], [1.38, 2.725, 22.946], [9.63, 8.892, 17.559], [5.384, 9.66, 15.567], [0.904, 4.122, 18.867], [10.196, 4.27, 17.563], [2.993, 4.254, 21.587], [7.048, 7.686, 16.824], [2.558, 2.416, 17.398], [1.265, 0.504, 19.267], [5.019, 2.492, 22.878], [0.549, 5.382, 21.541], [9.559, 10.234, 16.193], [2.761, 8.083, 18.848], [5.045, 8.577, 13.258], [9.368, 4.776, 13.442], [6.858, 6.216, 19.337], [6.849, 4.481, 13.484], [7.789, 10.474, 16.755], [3.554, 1.745, 16.209], [0.278, 0.691, 16.812], [7.288, 3.448, 12.67], [1.973, 8.947, 17.692], [6.791, 6.434, 16.258], [7.787, 5.83, 15.514], [5.614, 0.179, 19.274], [6.416, 9.79, 20.73], [7.991, 6.999, 13.269], [9.175, 1.031, 14.811], [7.238, 9.005, 19.086], [6.404, 2.65, 20.428]]}, "structure_after_r2SCAN": {"cell_angstrom": [10.5, 10.5, 32.0], "elements": "O Si Si Si O O O Si O O O O O O O Si O O Si Si O O Si O O Si O O Si O Si O Si O Si O O O Si O O O O O Si Si O O O Si O O O O Si O O Si O O O O O Si O Si O Si Si Si O O O O O Hf O Hf O O Hf Hf Hf Hf Hf O O O Hf O O O O Hf O Hf O O O O O O O O O O O O O Hf O Hf Hf O Hf Hf O O O O Hf Hf O O O Hf O O Hf O Hf Hf Hf O O O Hf O O O O Hf O O O Tc O O O O Tc O O O O O O Tc Tc O O O O O Tc O B O B O O Tc O O O O", "tags": "11101010011010101100010010001110100001111110111101101010100001010011101011112111111121212122222122121222122212212221111121112221112222112212212111111111111111111111111111111111", "positions_angstrom": [[5.67, 1.794, 17.167], [6.11, 9.318, 10.585], [2.33, 6.004, 11.492], [6.634, 8.382, 7.722], [5.011, 0.766, 13.429], [3.826, 2.789, 9.037], [7.275, 8.895, 11.614], [9.465, 2.589, 8.49], [0.504, 2.255, 8.026], [10.937, 9.42, 15.12], [1.472, 6.939, 10.465], [0.215, 10.23, 7.984], [4.884, 8.276, 10.774], [9.564, 5.928, 6.303], [5.527, 0.304, 10.9], [0.152, 10.073, 6.348], [0.342, 2.943, 11.957], [7.588, 3.754, 11.4], [8.408, 1.641, 6.054], [4.251, 2.934, 7.498], [5.741, 6.997, 7.724], [3.312, 9.886, 12.031], [5.97, 5.375, 7.645], [7.142, 5.053, 6.582], [7.025, 6.315, 11.038], [5.689, 0.572, 6.316], [8.088, 7.968, 7.179], [10.138, 7.206, 8.613], [10.317, 1.643, 11.127], [1.38, 5.334, 12.612], [6.573, 4.804, 10.677], [8.391, 1.663, 7.688], [3.852, 3.424, 10.558], [6.766, 9.087, 9.165], [2.854, 0.858, 6.361], [1.548, 0.157, 5.689], [4.211, 0.313, 5.646], [1.021, 0.93, 10.242], [10.398, 6.718, 10.134], [3.202, 1.137, 15.624], [5.159, 4.181, 11.146], [7.407, 10.264, 13.768], [2.819, 4.685, 10.644], [4.683, 4.481, 7.198], [7.965, 7.453, 11.734], [4.082, 8.431, 12.18], [9.63, 3.478, 18.096], [9.278, 2.206, 10.026], [3.076, 2.492, 6.436], [5.824, 9.998, 14.1], [10.099, 5.18, 10.686], [6.43, 4.784, 9.081], [9.412, 7.615, 11.044], [9.149, 4.119, 8.094], [8.26, 5.567, 13.961], [2.651, 0.53, 7.971], [3.296, 7.028, 12.303], [9.586, 7.378, 7.08], [9.504, 0.503, 5.655], [8.792, 3.213, 5.655], [6.974, 1.133, 5.465], [3.632, 2.104, 11.516], [6.045, 9.573, 6.81], [4.313, 0.7, 11.952], [5.433, 1.809, 7.352], [8.686, 4.574, 6.6], [9.501, 0.67, 12.147], [8.511, 0.905, 13.439], [10.558, 4.529, 12.136], [1.196, 0.878, 8.605], [7.701, 2.288, 13.262], [10.424, 8.464, 6.183], [8.264, 1.163, 21.303], [5.208, 8.624, 18.387], [6.643, 5.636, 22.294], [3.069, 5.624, 20.02], [11.185, 1.77, 24.739], [5.658, 2.935, 19.146], [5.597, 8.105, 22.89], [5.755, 10.641, 21.686], [8.229, 6.89, 21.622], [11.03, 4.099, 22.422], [0.81, 7.79, 21.724], [4.031, 2.584, 22.218], [7.685, 5.55, 26.127], [3.629, 9.629, 20.268], [5.936, 9.502, 26.492], [7.789, 9.028, 21.542], [5.936, 8.134, 25.021], [2.037, 7.62, 19.816], [4.18, 4.299, 24.542], [7.684, 7.017, 24.733], [11.188, 4.299, 24.544], [11.184, 5.548, 26.13], [4.182, 1.77, 24.736], [5.759, 6.575, 18.603], [5.932, 4.252, 26.492], [2.437, 9.498, 26.493], [9.664, 7.73, 22.853], [11.184, 7.018, 24.737], [9.196, 5.153, 21.752], [2.437, 4.251, 26.504], [2.434, 1.441, 26.554], [9.434, 1.444, 26.553], [10.002, 6.231, 17.829], [9.431, 6.696, 26.551], [7.692, 4.297, 24.544], [5.936, 1.442, 26.546], [4.708, 3.285, 14.786], [5.935, 2.883, 25.02], [7.692, 9.546, 24.538], [8.993, 7.969, 18.548], [2.434, 8.133, 25.019], [2.433, 6.695, 26.551], [9.435, 8.135, 25.019], [4.792, 6.234, 22.585], [9.405, 2.985, 22.934], [4.458, 7.01, 20.743], [2.624, 8.125, 22.757], [6.398, 5.602, 16.918], [11.185, 10.795, 26.124], [4.079, 9.523, 22.424], [3.274, 0.758, 22.403], [9.913, 0.882, 19.202], [4.186, 7.019, 24.737], [7.687, 10.798, 26.123], [11.187, 9.547, 24.537], [11.172, 2.581, 20.965], [7.657, 3.767, 22.23], [11.31, 9.968, 21.132], [2.434, 2.886, 25.028], [9.437, 2.887, 25.026], [4.184, 10.794, 26.123], [9.44, 4.253, 26.503], [4.271, 2.355, 20.288], [9.821, 7.576, 20.336], [4.184, 5.547, 26.128], [7.688, 1.769, 24.734], [4.853, 4.835, 19.163], [5.936, 6.695, 26.554], [9.438, 9.501, 26.494], [6.542, 10.285, 17.457], [4.184, 9.546, 24.536], [3.646, 6.774, 18.275], [0.84, 4.408, 16.185], [11.248, 0.978, 20.205], [2.254, 3.178, 22.954], [10.166, 9.213, 17.559], [5.658, 9.903, 15.701], [1.592, 4.615, 18.904], [10.761, 4.662, 17.728], [3.855, 4.7, 21.647], [7.603, 7.618, 17.061], [3.433, 3.379, 17.217], [2.062, 1.053, 19.18], [5.924, 2.88, 22.896], [1.374, 5.816, 21.573], [10.129, 10.456, 16.158], [3.365, 8.547, 18.934], [5.147, 8.656, 13.412], [9.555, 4.786, 13.379], [7.428, 6.78, 19.726], [7.053, 4.545, 13.578], [8.271, 10.606, 16.694], [4.233, 2.369, 16.107], [0.688, 1.086, 16.778], [7.434, 3.502, 12.745], [2.614, 9.398, 17.724], [7.427, 6.37, 16.455], [8.328, 5.87, 15.542], [6.41, 0.901, 19.29], [7.214, 10.471, 20.746], [8.121, 7.028, 13.28], [9.496, 1.038, 14.728], [7.744, 9.496, 19.098], [7.091, 3.434, 20.331]]}, "run_times": ["melt and quench of 2 cells with the learned potential PET-MAD, 64 runs (176 atoms): 3,810 to 7,221 s each on 4 vCPUs (AMD EPYC).", "r²SCAN relaxation, 127 runs (176 atoms): 197 to 989 s each on 16 vCPUs (AMD EPYC, Intel Xeon).", "HSE06 single point, 3 runs (176 atoms): 1,290 to 1,454 s each on 16 vCPUs (AMD EPYC, Intel Xeon)."]}